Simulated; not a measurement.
{"formula": "AgP3O8", "space_group": "C2/m", "property": "large polarons", "method": {"name": "r²SCAN, by Fröhlich's model and Feynman's solution of it, from the band masses, the Born charges and the vibrations at Γ", "program": "dft", "known_error": "In our tests on six simple semiconductors and halides, the electrons' coupling lay within 20% of the value that follows from measurements in five (listed by Devreese, arXiv:cond-mat/0004497) and was half of it in CuCl (whose measured phonon we took from memory), and holes, edges of d or f bands and compounds of Pb, Bi or Po weren't tested."}, "notes": ["Masses are in electron masses, at the polar phonons' energy from each band edge, and α is the Fröhlich coupling. The model leaves out short-range forces, which can trap a carrier whatever its α.", "Here k is in the reciprocal vectors of the cell that is given.", "The remaining notes are on the crystal's structure and ground state.", "r²SCAN puts Cu's and Ag's filled d levels too high, so such a compound's gap is typically 0.8 to 1.5 eV too narrow, and can close."], "caution": "Some of these results are doubtful; see the notes after them.", "values": {"electron_frohlich_coupling": null, "electron_polaron_binding_meV": null, "electron_polaron_mass_m_e": null, "hole_frohlich_coupling": null, "hole_polaron_binding_meV": null, "hole_polaron_mass_m_e": null, "mean_longitudinal_polar_phonon_meV": null}, "structure": {"cell": {"a": 7.595, "b": 4.857, "c": 7.734, "beta": 86.93}, "sites": [["Ag", "2a", 0, 0, 0], ["P", "2c", 0, 0, 0.5], ["P", "4i", 0.3412, 0, 0.689], ["O", "4i", 0.2129, 0, 0.5398], ["O", "4i", 0.2663, 0, 0.8689], ["O", "8j", 0.0369, 0.2436, 0.3437]], "relaxed_in": "r²SCAN", "starting_structure": "a calculated one from the Open Quantum Materials Database"}, "ground_state": {"method": "r²SCAN", "program": "dft", "energy_above_hull_meV_per_atom": 42, "magnetic_order": "none"}, "notes_on_the_results": {"notes": ["A vibration at Γ is too near zero to tell whether the crystal would distort. It lies at 31i cm⁻¹, and its kinetic energy is 99% O.", "ε∞ is 2.84. What follows is for the undistorted crystal, and leaves out any vibration that stays imaginary with the long wave's own field. By the others, 1/ε∞ − 1/ε₀, as a mean over directions, is 0.233. The longitudinal polar modes that screen most lie between 8 and 156 meV. One mean stands for them only roughly. Of all this, only ε∞ counts as a value.", "Electrons, at Γ: the conductivity mass is 0.55, and α uses ⟨√m⟩² = 0.56. Summed over the polar modes, α is 3.36, and with a mean phonon of 52 meV the length √(ħ/2mω) is 11.5 Å. The polaron is bound by 183 meV, and its mass is 1.1. None of these numbers for the electrons counts as a value, since the crystal may distort.", "Holes, at a point near k = (0.02, 0.34, −0.49): the conductivity mass is 7.8, and α uses ⟨√m⟩² = 9.2. Summed over the polar modes, α is 13.65, and with a mean phonon of 52 meV the length √(ħ/2mω) is 2.8 Å. The polaron is bound by 1180 meV, and its mass is 4900. The polaron's binding and mass are unsure, since so strongly coupled a carrier may well trap itself and hop, which a large polaron's model doesn't describe. None of these numbers for the holes counts as a value, since the crystal may distort."]}, "run_times": {"this_property": ["r²SCAN DFPT Γ-point phonons, permittivity and Born charges with their ground state (12 atoms, 64 k-points, further k-points of its own for the field's response): 27 s on 16 vCPUs (Intel Xeon).", "r²SCAN single point with band energies, 4 runs (12 atoms, 64 k-points): from 10 s (bands at 1 k-point) to 18 s (bands at 105 k-points) on 4 vCPUs (Intel Xeon), summing to 55 s.", "r²SCAN single point with band energies (12 atoms, 64 k-points, bands at 393 k-points): 21 s on 16 vCPUs (Intel Xeon).", "Together these used 16 vCPU-minutes."]}}